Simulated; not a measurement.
{"formula": "Mn6O7F5", "space_group": "P1", "property": "magnetic ground state among collinear orders", "method": {"name": "r²SCAN+U (U = 1.7 eV on Mn)", "program": "dft", "known_error": "On oxides and halides with a U in our tests, it told rightly whether a magnet has a net moment or is an antiferromagnet in 158 of 184, missed measured ordered moments by 0.3 μB on average, and gave an order to 10 of 11 that really have none. Its competing phases and elements may have used any of our builds. Put on one zero, their energies agreed within 0.13 meV per atom in nine of ten, but about one magnetic run in fifty ended in another state."}, "notes": ["The moments are spins alone, and a site's is that within a sphere whose radius is about 0.4 of its atom's shortest bond.", "A label such as Mn1 counts that element's sites, in the structure's order.", "In our tests on oxides, the gap in r²SCAN with a U missed measured ones by 0.5 eV on average, and was about as often too wide as too narrow."], "caution": "Some of these results are doubtful; see the notes after them.", "structure": {"cell": {"a": 5.435, "b": 5.471, "c": 7.2, "alpha": 74.59, "beta": 73.06, "gamma": 71.14}, "sites": [["Mn", "1a", 0, 0, 0], ["Mn", "1a", -0.0011, 0.9429, 0.5059], ["Mn", "1a", 0.2931, 0.2931, 0.6657], ["Mn", "1a", 0.368, 0.3156, 0.1905], ["Mn", "1a", 0.635, 0.672, 0.3372], ["Mn", "1a", 0.6464, 0.6483, 0.8263], ["O", "1a", 0.2173, 0.1765, 0.4795], ["O", "1a", 0.29, 0.6361, 0.5061], ["O", "1a", 0.3427, 0.9559, 0.8321], ["O", "1a", 0.5692, 0.5587, 0.1244], ["O", "1a", 0.6626, 0.0256, 0.1706], ["O", "1a", 0.7545, 0.7377, 0.5407], ["O", "1a", 0.9558, 0.3506, 0.8246], ["F", "1a", 0.0452, 0.6094, 0.177], ["F", "1a", 0.1314, 0.0895, 0.1941], ["F", "1a", 0.4088, 0.4004, 0.8618], ["F", "1a", 0.6804, 0.2488, 0.5128], ["F", "1a", 0.888, 0.8762, 0.8148]], "relaxed_in": "r²SCAN+U (U = 1.7 eV on Mn)", "starting_structure": "a calculated one from the Materials Project"}, "values": {"magnetic_order": "ferromagnetic", "kind_of_order_is_decided_in_this_method": true, "net_moment_μB_per_formula_unit": 23.0, "magnetisation_T": 1.41, "site_moments_μB": {"Mn1": 3.34, "Mn2": 3.43, "Mn3": 2.78, "Mn4": 3.32, "Mn5": 3.44, "Mn6": 3.44, "O1": -0.03, "O2": -0.05, "O3": -0.04, "O4": -0.09, "O5": -0.05, "O6": -0.09, "O7": -0.06, "F2": 0.05, "F3": 0.06, "F5": 0.09}, "list_of_orders": [{"order": "parallel spins", "energy_meV_per_magnetic_atom": 0}, {"order": "spins opposed in all of the Mn1–Mn3 pairs at 2.88 Å, none of the Mn2–Mn6 pairs at 3.01 Å, none of the Mn1–Mn5 pairs at 3.20 Å, none of the Mn2–Mn3 pairs at 3.43 Å, none of the Mn2–Mn5 pairs at 3.44 Å, none of the Mn3–Mn6 pairs at 3.45 Å and none at 3.50 Å", "energy_meV_per_magnetic_atom": 14.2}, {"order": "spins opposed in all of the Mn1–Mn3 pairs at 2.88 Å, all of the Mn2–Mn6 pairs at 3.01 Å, none of the Mn1–Mn5 pairs at 3.20 Å, none of the Mn2–Mn3 pairs at 3.43 Å, none of the Mn2–Mn5 pairs at 3.44 Å, all of the Mn3–Mn6 pairs at 3.45 Å and all at 3.50 Å", "energy_meV_per_magnetic_atom": 15.6}]}, "ground_state": {"method": "r²SCAN+U", "program": "dft", "energy_above_hull_meV_per_atom": 54}, "notes_on_the_results": {"notes": ["By their coarse meshes of k-points, the list's energies can be several meV off.", "Another structure of this formula, one from the Materials Project in space group Cm, lies 27 meV per atom below the crystal.", "This is the lowest state found from 45 collinear starts. The list's distances and energies, per Mn, are from rougher runs with fewer k-points, on the structure relaxed from parallel spins. With the two compared states relaxed and with the full k-points, the best other state of short period (spins opposed in all of the Mn1–Mn3 pairs at 2.88 Å, none of Mn2–Mn6 at 3.01 Å, none of Mn1–Mn5 at 3.20 Å, all of Mn2–Mn3 at 3.43 Å, none of Mn2–Mn5 at 3.44 Å, all of Mn3–Mn6 at 3.45 Å and all at 3.50 Å) lies 11.4 meV per Mn higher. An order that turns over less often, as with two layers up and two down, or unevenly, as with one spin in four, lies closer to parallel spins, at +10.6 meV per Mn with the full k-points, but isn't counted as the best other state. The list leaves out further states, from +16.6 up.", "The electrons with a U may settle in several states, and this is the lowest that a search found in this cell."]}}